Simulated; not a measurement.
{"formula": "ZnC2O4", "space_group": "P2_1/c", "property": "point defect", "of": {"defect": "S on O's site", "site": ["O", "4e", 0.2015, 0.2029, 0.8223]}, "method": {"name": "HSE06 supercell at one k-point, with the atoms held where r²SCAN left them after a search in PBEsol, and corrected for its size", "program": "VASP 6.6.1, with our DFT code for the band gap and the permittivities, and pydefect 0.10.1 for the correction"}, "notes": ["An electron that might trap itself beside it wasn't sought.", "The remaining notes are on the crystal's structure and ground state.", "The gap in r²SCAN is typically 20 to 30% too narrow, by our tests."], "caution": "Some of these results are doubtful; see the notes after them.", "structure": {"cell": {"a": 5.331, "b": 5.118, "c": 6.132, "beta": 119.68}, "sites": [["Zn", "2a", 0, 0, 0], ["C", "4e", 0.4554, 0.1182, 0.9101], ["O", "4e", 0.2015, 0.2029, 0.8223], ["O", "4e", 0.3574, 0.7099, 0.6351]], "relaxed_in": "r²SCAN", "starting_structure": "a calculated one from the Materials Project"}, "values": {"stable_charges": null, "transition_levels": null}, "ground_state": {"method": "r²SCAN", "program": "our DFT code", "energy_above_hull_meV_per_atom": 81, "magnetic_order": "none"}, "notes_on_the_results": {"notes": ["Charges from +2 to −2 were calculated, in a supercell of 84 atoms whose images lie 10.2 Å apart. There, at one mean-value k-point, away from Γ, VASP relaxed 16 defect structures with PBEsol, and then, with r²SCAN, the best at each charge that the defect held. A relaxation stops, often at its first step in the second functional, once it is predicted to gain under 4 meV more in the first or 8 meV in the second, and that gain is counted. One that runs out of steps may have up to 50 meV left. The size correction (after Kumagai and Oba) uses a static permittivity of 7 to 24 by axis. Of two sites it is on the one that is lowest at a charge of 0, by 0.34 eV in PBEsol. Its other charges were started only there, and on another site its levels may differ.", "VASP then ran HSE06 on five of the defect's structures and on the perfect cell, with the atoms held. Those are the states that were stable in r²SCAN or might become so, and the hybrid hasn't tested any other charge. The valence-band top is the perfect cell's highest level, moved by r²SCAN's step from its k-point to the true top, and the gap of 5.2 eV is HSE06's by our DFT code.", "Its levels in HSE06 aren't settled, since the study in r²SCAN, with self-interaction taken out, traps a hole on it, and the hybrid binds it less than that study does, and by under 0.6 eV if at all, on a structure from that study.", "Counting from the valence-band top, the study from r²SCAN's energies, in the same gap, has (+1/0) at 0.97 eV; (0/−1) at 4.21 eV. Not all of that study's levels are settled.", "These further numbers aren't settled. By HSE06's own states, at +1, 0, −1 and −2, (+1/0) lies 0.59 eV above the valence-band top, and (0/−1) lies 0.87 eV below the conduction-band bottom."], "on_the_method": {"known_error": "This sort of defect wasn't checked systematically, but donors' levels deeper than 0.1 eV were 0.3 eV from measured ones on average, and anion vacancies' 0.5 eV."}}, "run_times": {"this_property": ["Our DFT code, r²SCAN single point (14 atoms, 72 k-points): 7 s on 4 vCPUs (AMD EPYC).", "Our DFT code, HSE06 single point with band energies (14 atoms, 36 k-points, bands at 1 k-point): 26 s on 16 vCPUs (AMD EPYC).", "Our DFT code, r²SCAN single point with band energies (14 atoms, 144 k-points, bands at 4 k-points): 10 s on 4 vCPUs (AMD EPYC).", "Our DFT code, r²SCAN DFPT Γ-point phonons, permittivity and Born charges with their ground state (14 atoms, 72 k-points, further k-points of its own for the field's response): 23 s on 16 vCPUs (AMD EPYC).", "pydefect, finite-size charge corrections, 30 runs: 2 to 8 s each on 4 vCPUs, summing to 1.9 min.", "Its runs, timed or not, include those on the perfect crystal, and the semilocal search for the defect's structures."]}}